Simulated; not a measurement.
{"molecule": "CH3F", "what": "The cross section and rate for the ionisation of fluoromethane by electrons, with its polarisability, in the gas", "formula": "CH3F", "about": "Each species is calculated as one molecule in vacuum, in its lowest form found. Molecules are chosen to fill series, and some have never been made.", "series": ["The ions of MH3F, in the gas", "The ions of CFX3, in the gas", "The ions of CH3X, in the gas", "The ions of CHₙF, in the gas", "The ions of CH₄₋ₙFₙ, in the gas"], "method": {"structure": "The lowest form found of the neutral, a singlet, from starts that the learned potential OrbMol-v2 proposed. It was relaxed in ωB97X-D3(BJ), in PySCF.", "cross_section": "The binary-encounter-Bethe (BEB) model of Kim and Rudd (Phys. Rev. A 50, 3954), a formula with no fitted constant, on the binding and kinetic energies of Hartree–Fock orbitals from PySCF 2.15.1. Those are in def2-TZVP. The level with the largest share (97%) of the orbital that ωB97X-D3(BJ)'s ion lacks is moved to ωB97M-V's vertical ionisation energy, as is any that lies above that, and the others keep Hartree–Fock's energies, which are often too deep. The rates depend strongly on those levels, so they're rougher than the peak. It's the total over all the ions that a collision gives, but leaves out excitation followed by autoionisation. Orbitals of like energies are listed together.", "on_G₀W₀'s_levels": "The same sum, on ωB97X-D3(BJ)'s orbitals in that basis, with their binding energies from PySCF's G₀W₀ (density-fitted, by analytic continuation), and with no level moved. Each estimates a band of the photoelectron spectrum, without spin–orbit coupling, though beyond about 20 eV a real band often breaks up into satellites. Levels that DFT puts deeper than 40 eV only keep DFT's energies, and are marked so. A level's make-up is Löwdin's, in the free atoms' orbitals.", "dipole_and_polarisability": "ωB97M-V without its VV10 term, in PySCF, with all electrons in x2c-TZVPPall and diffuse functions. The polarisability is the electronic part alone, from the dipole in small static fields."}, "checks_against_measurements": ["On 13 measured peak cross sections of main-group molecules (etchants, CO2 and halides of Si, Ga, Ge and Sn), BEB on Hartree–Fock's levels is off by a mean of 1.54 Å² (20.6%), and it misses the limits that were set beforehand (20% in values, 50% in their differences, and 85% of those with the right sign). Its mean signed error is -9.8%, and its largest is 3.71 Å². Its differences between related molecules are 38% off, and 10 of the 11 that are clearly not zero have the right sign. On those 13, BEB on G₀W₀'s levels is off by 22.7%, and misses the limits too. On 7 more (alcohols, oxides of nitrogen and C2H2), which are too few to judge, the two are off by 12.5% and 20.6%, or 16.1% and 19.5% with a rough value for SiMe4.", "The rates, and the cross sections away from the peak, aren't checked.", "On 240 measured photoelectron bands up to 20 eV, of 50 small closed-shell molecules with no metal (matched in order), G₀W₀ is off by a mean of 0.24 eV (1.6%) and at most 1.0 eV, which passes the limit of 3% that was set beforehand. On 58 measured first bands of closed shells, many with heavy atoms, G₀W₀ is off by a mean of 0.15 eV (1.3%) and at most 0.5 eV, which passes the limit of 3% that was set beforehand. Radicals' aren't checked.", "On 16 measured polarisabilities (of hydrides, halides, three metallocenes and OsO4), ωB97M-V is off by a mean of 0.31 Å³ (3.6%), which passes the limit of 6% that was set beforehand, as do its trends. Its mean signed error is -2.2%, and its largest is 0.93 Å³. Its differences between related molecules are 11% off, and 23 of the 23 that are clearly not zero have the right sign."], "vertical_ionisation_energy_eV": {"ωB97M-V": 13.06, "PBE0-D3(BJ)": 12.97, "r²SCAN-D4": 12.81, "B2GP-PLYP-D3(BJ)": 13.33, "CCSD(T)": 13.37}, "Hartree–Fock_orbitals_[binding_eV,kinetic_eV,electrons]": [[14.4, 52.9, 4, "moved to the ionisation energy"], [18.3, 66.5, 2], [18.9, 60.9, 4], [25.9, 47.0, 2], [43.1, 100.5, 2], [307.7, 436.1, 2], [714.9, 1013.4, 2]], "BEB_cross_section_Å²": {"15 eV": 0.201, "20 eV": 0.776, "30 eV": 2.03, "50 eV": 3.33, "70 eV": 3.8, "100 eV": 3.93, "200 eV": 3.4, "500 eV": 2.14, "1000 eV": 1.33}, "its_peak": {"eV": 96, "Å²": 3.94}, "BEB_rate_coefficient_for_Maxwellian_electrons_m³_per_s": {"kT = 2 eV": {"value": 2.5e-17, "with_the_methods'_highest_and_lowest_ionisation_energies": [2.1e-17, 2.9e-17]}, "kT = 3 eV": {"value": 3.1e-16, "with_the_methods'_highest_and_lowest_ionisation_energies": [2.8e-16, 3.5e-16]}, "kT = 5 eV": {"value": 2.9e-15, "with_the_methods'_highest_and_lowest_ionisation_energies": [2.7e-15, 3.1e-15]}, "kT = 10 eV": {"value": 2e-14, "with_the_methods'_highest_and_lowest_ionisation_energies": [1.9e-14, 2e-14]}}, "on_G₀W₀'s_levels": {"G₀W₀_levels_[binding_eV,kinetic_eV,electrons,make-up]": [[13.4, 66.3, 4, "59% F 2p, 22% H 1s"], [17.3, 48.4, 4, "40% C 2p, 40% F 2p"], [17.3, 69.1, 2, "64% F 2p"], [23.6, 48.5, 2, "42% C 2s, 32% H 1s"], [37.4, 99.9, 2, "80% F 2s"], [281.5, 435.6, 2, "99% C 1s", "DFT's"], [673.2, 1012.9, 2, "100% F 1s", "DFT's"]], "BEB_cross_section_Å²": {"15 eV": 0.131, "20 eV": 0.758, "30 eV": 2.1, "50 eV": 3.47, "70 eV": 3.96, "100 eV": 4.1, "200 eV": 3.56, "500 eV": 2.24, "1000 eV": 1.4}, "its_peak": {"eV": 96, "Å²": 4.1}, "BEB_rate_coefficient_for_Maxwellian_electrons_m³_per_s": {"kT = 2 eV": 1.9e-17, "kT = 3 eV": 2.7e-16, "kT = 5 eV": 2.7e-15, "kT = 10 eV": 2e-14}, "agreement": "Its first level, at 13.42 eV, is 3% above ωB97M-V's vertical ionisation energy without its spin–orbit shift. Its peak is 4% above that on Hartree–Fock's levels, and its rate at kT = 3 eV is 13% below theirs."}, "in_ωB97M-V": {"dipole_moment_D": 1.84, "mean_polarisability_Å³": 2.54}, "atoms_in_ωB97X-D3(BJ)_Å": "C 0.000 0.000 0.000; H 0.796 -0.596 -0.453; H 0.309 1.045 0.075; H -0.246 -0.391 0.990; F -1.128 -0.076 -0.803", "run_times": ["ωB97X-D3(BJ) relaxations of a neutral species, with its vibrations, and its single points in four functionals and with spin–orbit coupling, and its ions at that structure, its Hartree–Fock orbitals and its dipole in small fields, in PySCF (5 atoms): 45 s on 4 vCPUs (AMD EPYC).", "ωB97X-D3(BJ) single points of a neutral and its cation, with the neutral's Hartree–Fock orbitals and G0W0 levels, in PySCF (5 atoms): 10 s on 4 vCPUs (AMD EPYC)."]}